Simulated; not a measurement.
{"formula": "C19H15OP", "space_group": "P-1", "property": "Bader charges", "method": {"name": "r²SCAN+rVV10, with Bader's analysis of the density", "program": "our DFT code", "known_error": "In our tests on over 100 crystals, our DFT code's and VASP's mean charges of an element differed by 0.01 e in the median, and by about 0.3 e at most, in perchlorates, where our DFT code's match a calculation with all the electrons."}, "notes": ["Sites are numbered by element in the order of the structure's list, and are given only where an element's atoms differ by 0.05 e or more.", "A Bader charge is not an oxidation state: in a salt it's usually smaller, and in an alloy it also counts how the atoms share the space.", "Our own script averages the atoms' charges, and gives any maximum of the density on a bond between two like atoms of a non-metal or metalloid to those atoms.", "The remaining notes are on the crystal's structure and ground state.", "In a crystal of molecules, the gap in r²SCAN+rVV10 was typically 35 to 45% narrower than by G₀W₀ in our tests."], "structure": {"cell": {"a": 8.304, "b": 10.131, "c": 10.062, "alpha": 106.15, "beta": 102.81, "gamma": 110.89}, "sites": [["C", "2i", 0.0275, 0.0606, 0.3667], ["C", "2i", -0.0055, 0.6981, -0.006], ["C", "2i", 0.0412, 0.1977, 0.4573], ["C", "2i", 0.0843, 0.6314, 0.4433], ["C", "2i", 0.0567, 0.8299, 0.965], ["C", "2i", 0.1153, 0.7779, 0.5492], ["C", "2i", 0.0926, 0.6967, 0.1251], ["C", "2i", 0.145, 0.0531, 0.7335], ["C", "2i", 0.2157, 0.9604, 0.0664], ["C", "2i", 0.2506, 0.8268, 0.2267], ["C", "2i", 0.2921, 0.8936, 0.6501], ["C", "2i", 0.3023, 0.0306, 0.7415], ["C", "2i", 0.3148, 0.9607, 0.1985], ["C", "2i", 0.3627, 0.5878, 0.8779], ["C", "2i", 0.384, 0.7052, 0.8272], ["C", "2i", 0.4549, 0.3835, 0.3207], ["C", "2i", 0.4294, 0.483, 0.8271], ["C", "2i", 0.4781, 0.5021, 0.2714], ["C", "2i", 0.474, 0.7195, 0.7262], ["H", "2i", -0.0187, 0.8317, 0.8631], ["H", "2i", 0.0615, 0.4441, 0.6302], ["H", "2i", 0.1307, 0.4021, 0.0848], ["H", "2i", 0.0447, 0.5946, 0.1491], ["H", "2i", 0.1489, 0.0416, 0.3754], ["H", "2i", 0.1741, 0.2884, 0.5369], ["H", "2i", 0.1566, 0.1601, 0.8066], ["H", "2i", 0.2613, 0.0628, 0.0427], ["H", "2i", 0.2923, 0.5778, 0.9561], ["H", "2i", 0.324, 0.8257, 0.33], ["H", "2i", 0.3288, 0.7848, 0.8655], ["H", "2i", 0.3843, 0.3734, 0.3986], ["H", "2i", 0.4256, 0.5831, 0.312], ["H", "2i", 0.4347, 0.121, 0.8214], ["H", "2i", 0.4098, 0.3902, 0.8649], ["P", "2i", 0.498, 0.8657, 0.6488], ["O", "2i", 0.2039, 0.5908, 0.4306]], "relaxed_in": "r²SCAN+rVV10", "starting_structure": "a measured one from the Crystallography Open Database"}, "values": {"mean_charges_e": {"C": -0.08, "H": 0.06, "P": 1.72, "O": -1.18}, "charges_of_unlike_sites_e": {"C1": -0.02, "C2": -0.05, "C3": -0.05, "C4": 0.98, "C5": -0.04, "C6": -0.03, "C7": -0.06, "C8": -0.04, "C9": -0.04, "C10": -0.06, "C11": -0.6, "C12": -0.03, "C13": -0.62, "C14": -0.06, "C15": -0.05, "C16": -0.03, "C17": -0.05, "C18": -0.05, "C19": -0.59}, "mean_basin_volumes_Å3": {"C": 11.4, "H": 6.6, "P": 17.3, "O": 18.0}}, "ground_state": {"method": "r²SCAN+rVV10", "program": "our DFT code", "energy_above_hull_meV_per_atom": 209, "magnetic_order": "none"}, "notes_on_the_results": {"notes": ["The remaining notes are on the crystal's structure and ground state.", "Its volume ends 8% smaller than in the measured structure from which it began. The calculation leaves out thermal and zero-point expansion."]}, "run_times": {"this_property": ["Our DFT code, r²SCAN+rVV10 single point with Bader charges (72 atoms, 72 k-points): 86 s on 16 vCPUs (Intel Xeon)."]}}